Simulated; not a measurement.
{"formula": "La2Pd4In5", "space_group": "Fmmm", "property": "plasma frequency and Fermi velocity", "method": {"name": "r²SCAN", "program": "The DFT code and BoltzTraP2 26.3.1", "known_error": "In our tests on 28 metals, its plasma frequencies missed the measured ones by 13% in the median and were mostly too high, most of all in the magnets Fe and FeSn, at 1.7 and 2.6 times the measured."}, "notes": ["BoltzTraP2 interpolated the bands from 990 irreducible k-points. The sums over the Fermi surface are at 300 K, without spin–orbit coupling. The plasma frequency is Drude's, unscreened. All electrons are taken to have one mean free path λ, which isn't calculated. Correlations that make electrons heavier are left out."], "caution": "The crystal's structure or ground state is in some doubt; see the notes after the results.", "values": {"plasma_frequency_eV": 3.51, "rms_fermi_velocity_1e5_m_per_s": 5.5, "resistivity_times_mean_free_path_1e-16_ohm_m2": 23.2, "lowest_plasma_frequency_eV": 2.63, "highest_plasma_frequency_eV": 3.97, "resistivity_times_mean_free_path_along_best_axis_1e-16_ohm_m2": 19.1, "resistivity_times_mean_free_path_along_worst_axis_1e-16_ohm_m2": 36.2}, "structure": {"cell": {"a": 5.867, "b": 9.914, "c": 17.27}, "sites": [["La", "8i", 0, 0, 0.3708], ["Pd", "16m", 0, 0.153, 0.1314], ["In", "4a", 0, 0, 0], ["In", "8e", 0.25, 0.25, 0], ["In", "8f", 0.25, 0.25, 0.25]], "relaxed_in": "r²SCAN", "starting_structure": "a calculated one from the Alexandria database"}, "ground_state": {"method": "r²SCAN", "program": "dft", "energy_above_hull_meV_per_atom": 86, "magnetic_order": "none"}, "notes_on_the_results": {"notes": ["The plasma frequency is 3.97 eV along a, 3.78 along b and 2.63 along c, with a root mean square of 3.51. On their own k-mesh, these sums have 0.36 states per eV and atom at the Fermi level.", "The resistivity times λ is 19.1 × 10⁻¹⁶ Ω m² along a, 20.3 along b and 36.2 along c, with a harmonic mean of 23.2.", "The remaining notes are on the crystal's structure and ground state.", "Another structure of this formula, one built by analogy in space group P2_1/m, lies 76 meV per atom below the crystal."]}, "run_times": {"this_property": ["r²SCAN single point with band energies, 7 runs (11 atoms, 192 k-points): from 15 s (bands at 60 k-points) to 61 s (bands at 990 k-points) on 16 vCPUs (Intel Xeon), summing to 3.9 min.", "BoltzTraP2, band interpolation and Boltzmann transport, 4 runs (11 atoms, 7 bands): from 2 s (60 irreducible k-points) to 10 s (990 irreducible k-points) on 4 vCPUs (AMD EPYC), summing to 20 s.", "Together these used 63 vCPU-minutes."]}}